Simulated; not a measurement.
{"formula": "AgNb2S4", "space_group": "P3m1", "property": "one free layer's structure and bands, and the energy to peel it off the crystal", "method": {"name": "r²SCAN+rVV10", "program": "dft", "known_error": "In our tests its exfoliation energies lay within the wide scatter of measurements for three crystals and 35% under the one measurement for a fourth, and of gapless layers only graphene has been compared, whose work function it put 0.3 eV too low."}, "notes": ["The layer's values leave out spin–orbit coupling.", "The shortest contact between the crystal's layers is S–S.", "The layer was relaxed with about 14 Å of vacuum between its images, keeping its symmetry, and wasn't tested for distortions or unstable vibrations. Its cell is converged to about 0.3% by its stress, with any steps made between relaxations in fixed cells.", "The space group and the ground state are the bulk crystal's, as are the sizes of the errors in the later notes, though their warnings about the method hold for the layer too."], "caution": "Some of these results are doubtful; see the notes after them.", "values": {"exfoliation_energy_meV_per_Å2": 24.9, "exfoliation_energy_meV_per_atom": 35, "exfoliation_energy_from_a_better_stacking_meV_per_Å2": 27.2, "layer_band_gap_eV": 0.0, "layer_states_at_fermi_level_per_eV_per_atom": 0.36, "layer_work_function_eV": 5.97, "layer_magnetic_order": "none", "layer_thickness_between_outermost_nuclei_Å": 10.36, "layer_strain_when_freed_percent": 0.0, "layer_spacing_in_the_crystal_Å": 13.39, "shortest_contact_between_layers_Å": 3.59}, "structure": {"free_layer": {"layer_group_in_its_standard_setting": "p3m1", "cell": {"a": 3.369, "b": 3.369, "gamma": 120.0}, "columns": ["element", "x", "y", "height_Å"], "atoms": [["Ag", 0.3333, 0.6667, 0.275], ["Nb", 0.0, 0.0, -3.679], ["Nb", 0.3333, 0.6667, 3.675], ["S", 0.3333, 0.6667, -5.182], ["S", 0.3333, 0.6667, -2.125], ["S", 0.0, 0.0, 2.103], ["S", 0.0, 0.0, 5.182]], "relaxed_in": "r²SCAN+rVV10"}, "bulk_crystal": {"cell": {"a": 3.369, "c": 13.389}, "sites": [["Ag", "1a", 0, 0, 0], ["Nb", "1a", 0, 0, 0.254], ["Nb", "1b", "1/3", "2/3", 0.7047], ["S", "1a", 0, 0, 0.5922], ["S", "1a", 0, 0, 0.8207], ["S", "1b", "1/3", "2/3", 0.1366], ["S", "1b", "1/3", "2/3", 0.3668]], "relaxed_in": "r²SCAN+rVV10", "starting_structure": "a calculated one from the Materials Project"}}, "ground_state": {"method": "r²SCAN+rVV10", "program": "dft", "energy_above_hull_meV_per_atom": 12, "magnetic_order": "ferromagnetic", "kind_of_order_is_decided_in_this_method": false}, "notes_on_the_results": {"notes": ["By an estimate from runs of rigid layers, the crystal would gain 2.3 meV/Å² by sliding its layers to another stacking.", "The crystal's moments died in the free layer, and its values are without them. A run can lose moments even where they would lower its energy, so the layer may still be magnetic.", "The remaining notes are on the crystal's structure and ground state.", "DFT often gives a metal weak moments that the real one lacks, so this one's may not be real."]}, "run_times": {"this_property": ["r²SCAN+rVV10 single point, 14 runs (7 atoms, spin-polarised): from 9 s (289 k-points, cell with vacuum) to 86 s (1,445 k-points) on 16 vCPUs (AMD EPYC), summing to 7.5 min.", "r²SCAN+rVV10 single point (7 atoms, 289 k-points, cell with vacuum): 9 s on 4 vCPUs (AMD EPYC).", "r²SCAN+rVV10 relaxation in a fixed cell, 2 runs (7 atoms, 289 k-points, cell with vacuum): 9 s (5 steps) and 11 s (4 steps) on 16 vCPUs (AMD EPYC).", "r²SCAN+rVV10 single point with band energies (7 atoms, 289 k-points, bands at 141 k-points, cell with vacuum): 12 s on 16 vCPUs (AMD EPYC).", "Together these used 2.1 vCPU-hours."]}}